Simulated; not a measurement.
{"material": "amorphous Al₆₂Ti₃₈ oxide", "family": "amorphous high-κ oxides", "design": {"base": "Al", "second": "Ti", "second_percent": 38, "third": null, "third_percent": 0, "fourth": null, "fourth_percent": 0, "nitrogen": 0}, "nominal_atomic_percent": {"Al": 23.05, "O": 62.83, "Ti": 14.13}, "method": "The learned potential PET-MAD-S 1.6 cooled 6 melts of about 100 atoms (starting temperature 3000 to 3400 K) at 65 to 74 K/ps, with its pressure corrected to DFT's, to 45% of their starting temperature, and then to 300 K in a few ps. r²SCAN+rVV10 then relaxed each glass's atoms and volume at 0 K. Springs kept the hot anions from pairing. So fast a quench leaves more disorder than a real glass has, and the composition may really crystallise or unmix. VASP then calculated the cells in r²SCAN+rVV10 at one k-point, without spin. A learned potential proposes how the ions follow a strain or a field, and directions in which it slides are pinned. That can leave one cell's modulus a fifth too high. The moduli are Voigt's averages, an upper bound. Neighbours are counted within 1.32 times the cation's usual distance to its three nearest anions, and their means are over the cations. The mean bond length averages each kind of bond's median. The formation energy is from the elements' crystals and molecules, with no correction. The electrons' responses are plain r²SCAN's. The spectrum is of independent electrons on a finer mesh, with the empty bands raised by HSE06's shift. Tauc's line is fitted where α is 30,000 to 200,000 per cm, and no gap is given where it ends well below the cells' lowest transitions. The index is at 633 nm, from ε∞ in a finite field, with that spectrum's dispersion.", "check_against_measurements": {"summary": "Against measurements on dense films and bulk glasses of oxides and oxynitrides, this method's mean error, and its root-mean-square error in a change, were: density 1% low and 5% (45 cases); Young's modulus 18% low and 21% (29 cases); index 1% high and 3% (34 cases); dielectric constant κ 3% low and 37% (76 cases); Tauc gap 13% low and 23% (31 cases, and 1 with no value). Over amorphous materials of all sorts, they were 1% high and 2% for 50 bond lengths, and 1% high and 13% for 53 coordination numbers. No formation energy or thermal conductivity was compared.", "properties": {"density": {"bar": "met", "least_change_taken_as_resolved": "12%"}, "Young's modulus": {"bar": "missed, with an error in a change of 21% (23% among films), against a bar of 11% and 64% for predicting no change", "least_change_taken_as_resolved": "26%"}, "refractive index": {"bar": "missed, with an error in a change of 4.1% among films, against a bar of 3.5% and 19% for predicting no change", "least_change_taken_as_resolved": "7%"}, "dielectric constant κ": {"bar": "missed, with an error in a change of 37% (45% among films), against a bar of 15% and 90% for predicting no change", "least_change_taken_as_resolved": "57%"}, "Tauc gap": {"bar": "missed, with an error in a change of 23%, against a bar of 9% and 39% for predicting no change", "least_change_taken_as_resolved": "26%"}, "mean bond length": {"bar": "missed, with an error in a change of 2.7% among films, against a bar of 2% and 22% for predicting no change", "least_change_taken_as_resolved": "4%"}, "mean coordination number": {"bar": "missed, with an error in a change of 13% (15% among films), against a bar of 10% and 69% for predicting no change", "least_change_taken_as_resolved": "17%"}}}, "density_g_per_cm3": {"mean": 3.569, "standard_error": 0.041, "cells": 6}, "youngs_modulus_gpa": {"mean": 153.197, "standard_error": 8.767, "cells": 6}, "refractive_index": {"mean": 1.99, "standard_error": 0.016, "cells": 4}, "static_dielectric_constant": {"mean": 15.686, "standard_error": 1.506, "cells": 4}, "tauc_gap_ev": {"mean": 4.145, "standard_error": 0.039, "cells": 4}, "mean_coordination": {"mean": 5.099, "standard_error": 0.049, "cells": 6}, "mean_bond_length_angstrom": {"mean": 1.876, "standard_error": 0.003, "cells": 6}, "formation_energy_ev_per_atom": {"mean": -3.254, "standard_error": 0.004, "cells": 6}, "neighbours": {"Al": {"O": {"number": 4.819, "median_distance_angstrom": 1.825}}, "O": {"Al": {"number": 1.773, "median_distance_angstrom": 1.825}, "Ti": {"number": 1.245, "median_distance_angstrom": 1.948}}, "Ti": {"O": {"number": 5.56, "median_distance_angstrom": 1.948}}}, "spectrum": {"note": "Near and below the gap it includes the defect states that so fast a quench leaves.", "photon_energy_ev": [3.1, 3.6, 4.1, 4.6, 5.1, 5.6, 6.1, 6.6, 7.1], "epsilon_2": [0.0, 0.0, 0.019, 0.384, 1.407, 2.685, 3.434, 3.315, 3.134]}, "notes_on_the_results": {"remarks": ["HSE06's highest filled and lowest empty levels at Γ, which may be a defect's, lie 4.06, 4.07, 4.13, 4.07 eV apart in the cells. It puts the six levels on each side of the gap 1.27 eV further apart, on average, than r²SCAN does.", "Tauc's line is fitted to the cells' mean r²SCAN spectrum of independent electrons, raised by that much, where α is 30,000 to 200,000 cm⁻¹. α first reaches 10,000 cm⁻¹ at 4.40 eV and 100,000 cm⁻¹ at 4.95 eV.", "The cells' own indices are 1.958, 1.971, 2.000, 2.028, and those cells' mean density is 3.537 g/cm³."]}, "run_times": ["melt and quench on the learned potential PET-MAD-S 1.6, 6 runs (97 to 102 atoms): 4,388 to 8,433 s each on 4 vCPUs (AMD EPYC).", "r²SCAN+rVV10 relaxation in VASP, 6 runs (97 to 102 atoms): 539 to 3,063 s each on 16 vCPUs (AMD EPYC, Intel Xeon).", "r²SCAN response to a field in VASP, 4 runs (97 to 102 atoms): 695 to 1,581 s each on 16 vCPUs (AMD EPYC, Intel Xeon).", "r²SCAN+rVV10 force constants in VASP, 4 runs (97 to 102 atoms): 549 to 1,720 s each on 16 vCPUs (AMD EPYC, Intel Xeon).", "r²SCAN+rVV10 elastic constants in VASP, 6 runs (97 to 102 atoms): 655 to 1,720 s each on 16 vCPUs (AMD EPYC, Intel Xeon).", "HSE06 levels in VASP, 4 runs (97 to 102 atoms): 149 to 218 s each on 16 vCPUs (AMD EPYC, Intel Xeon).", "r²SCAN optical spectrum in VASP, 4 runs (97 to 102 atoms): 309 to 739 s each on 16 vCPUs (AMD EPYC, Intel Xeon)."]}